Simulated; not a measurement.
{"formula": "GdBi2O4I", "space_group": "P4/mmm", "property": "magnetocrystalline anisotropy and orbital moments", "method": {"name": "r²SCAN with spin–orbit coupling, in the projected form, by second variation, and then self-consistently", "program": "dft", "known_error": "On insulators of Gd and Eu in our tests, the results that passed our checks missed the measured anisotropy by up to 0.4 meV for each such atom. r²SCAN has no unique form for spins that can tilt. On 60 random magnets with small cells, in the DFT code but with older PAW data and coarser k-meshes, the spin–orbit part in its multicollinear form, which we trust less, differed from the projected form's by a median of 21%, and had the other sign for 6."}, "notes": ["In the calculated order, spins are opposed in all of the Gd–Gd pairs at 3.94 Å and in none at 5.57 Å. The real crystal's pattern can be another.", "A half-filled f shell has next to no orbital moment, so its own anisotropy is small. In our tests on gadolinium and on compounds of it and of europium, the results that passed our checks missed the measured anisotropy by up to 0.4 meV for each such atom in insulators, in r²SCAN, and by up to 1.8 in metals, in PBEsol.", "The anisotropy is for 0 K, and includes the dipolar energy. We haven't tested the orbital moments against measurements.", "The remaining notes are on the crystal's structure and ground state.", "The gap in r²SCAN is typically 20 to 30% too narrow, by our tests.", "With spin–orbit coupling a gap in r²SCAN is usually too narrow, so it needn't be nearer the real one than the gap without.", "r²SCAN can choose the wrong magnetic order, or give one to a crystal that really has none."], "structure": {"cell": {"a": 3.936, "c": 9.703}, "sites": [["Gd", "1a", 0, 0, 0], ["Bi", "2h", 0.5, 0.5, 0.256], ["O", "4i", 0, 0.5, 0.1448], ["I", "1b", 0, 0, 0.5]], "relaxed_in": "r²SCAN", "starting_structure": "a measured one from the Crystallography Open Database"}, "values": {"anisotropy_constant_MJ_per_m3": 0.071, "anisotropy_energy_meV_per_magnetic_atom": 0.066, "easy_axis": "c", "direction_is_clear_of_the_known_error": false, "orbital_moments_μB": {"spins along c": {"Gd": 0.016}, "spins along [110]": {"Gd": 0.016}}}, "ground_state": {"method": "r²SCAN", "program": "dft", "energy_above_hull_meV_per_atom": 0, "magnetic_order": "antiferromagnetic"}, "notes_on_the_results": {"notes": ["Spin–orbit coupling is added to the collinear state by second variation, and then self-consistently. In r²SCAN the spin moments within atomic spheres are Gd ±6.89 μB. Without spin–orbit coupling, and on a rough k-mesh, the gap is about 1.7 eV. With the coupling, the narrowest in the self-consistent runs is 1.31 eV.", "The easy axis comes out as c. Spins at right angles to it, along [110], cost 0.066 meV per magnetic atom more, so K = 0.071 MJ/m³, to within about 0.001 from the k-points and their smearing. K is less than semilocal functionals can miss by for half-filled f shells, so which direction is easier isn't settled.", "In meV per magnetic atom, the energy along [110] less that along c is made of −0.031 from spin–orbit coupling in second variation, +0.011 from making it self-consistent and +0.086 from the dipolar fields between the atoms (without a sample's shape). Half the change in each element's spin–orbit energy is Gd +0.016, Bi −0.016, O −0.005, I +0.002. That splits what two elements cause together equally between them, and would add up to the first part if second order were exact. Here the shares add up to −0.003, which is far from it, so they are at best a rough guide to which element causes the anisotropy.", "Orbital moments are means over a site's atoms, projected on orthogonalised (Löwdin) atomic orbitals, in second variation, and positive where parallel to the atom's spin.", "The dipolar part is summed over the spin density of the run without spin–orbit coupling. It leaves out each atom's field on itself, taking an atom to be all the points that lie nearest to it.", "In its projected form, r²SCAN sees the spin density only along the direction that is being tested, so a tilt of the spins away from that direction has no exchange field.", "The finest k-mesh has 256 points, with a smearing of 0.05 eV. The directions are compared by their free energies at that smearing. The PAW data and the cutoff, of 594 eV, are the defaults of the DFT code."]}, "run_times": {"this_property": ["r²SCAN single point (16 atoms, 32 k-points, spin-polarised): 6 s on 16 vCPUs (Intel Xeon).", "NumPy and SciPy, dipolar sum over the spin density: 4 s on 16 vCPUs (Intel Xeon).", "r²SCAN single point with force-theorem magnetic anisotropy, continued from the converged state, 2 runs (16 atoms, 32 k-points, spin-polarised): 24 s and 52 s (256-point k-mesh for the non-self-consistent bands) on 16 vCPUs (Intel Xeon).", "r²SCAN+SOC single point, 2 runs (16 atoms, 256 k-points, non-collinear): 65 s to 1.7 min each on 16 vCPUs (Intel Xeon).", "Together these used 68 vCPU-minutes."]}}